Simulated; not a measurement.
{"formula": "InVO2", "space_group": "C2/m", "property": "magnetic ground state among collinear orders", "method": {"name": "r²SCAN+U (U = 1 eV on V)", "program": "dft", "known_error": "On oxides and halides with a U in our tests, it told rightly whether a magnet has a net moment or is an antiferromagnet in 158 of 184, missed measured ordered moments by 0.3 μB on average, and gave an order to 10 of 11 that really have none. Its competing phases and elements may have used one too. Put on one zero, their energies agreed within 0.13 meV per atom in nine of ten, but about one magnetic run in fifty ended in another state."}, "notes": ["The moments are spins alone, and a site's is that within a sphere whose radius is about 0.4 of its atom's shortest bond.", "With a U, an order of the d orbitals can distort a crystal far more than it really does."], "caution": "Some of these results are doubtful; see the notes after them.", "structure": {"cell": {"a": 5.282, "b": 2.987, "c": 6.779, "beta": 103.67}, "sites": [["In", "2a", 0, 0, 0], ["V", "2d", 0, 0.5, 0.5], ["O", "4i", 0.1122, 0, 0.3421]], "relaxed_in": "r²SCAN+U (U = 1 eV on V)", "starting_structure": "a calculated one from the Alexandria database"}, "values": {"magnetic_order": "antiferromagnetic", "kind_of_order_is_decided_in_this_method": false, "net_moment_μB_per_formula_unit": 0.0, "site_moments_μB": {"V": [1.51, -1.51]}, "list_of_orders": [{"order": "the ground state's order (spins opposed in 2/3 of the V–V pairs at 3.02 Å, 2/3 at 5.23 Å and 1/3 at 6.82 Å)", "energy_meV_per_magnetic_atom": -14.6}, {"order": "spins opposed in 2/3 of the V–V pairs at 3.02 Å, 2/3 at 5.23 Å and half at 6.82 Å", "energy_meV_per_magnetic_atom": -14.4}, {"order": "spins opposed in 2/3 of the V–V pairs at 3.02 Å, 2/3 at 5.23 Å and 2/3 at 6.82 Å", "energy_meV_per_magnetic_atom": -14.3}, {"order": "spins opposed in 2/3 of the V–V pairs at 3.02 Å, 1/3 at 5.23 Å and 2/3 at 6.82 Å", "energy_meV_per_magnetic_atom": -10.4}, {"order": "parallel spins", "energy_meV_per_magnetic_atom": 0}]}, "ground_state": {"method": "r²SCAN+U", "program": "dft", "energy_above_hull_meV_per_atom": 47}, "notes_on_the_results": {"notes": ["By their coarse meshes of k-points, the list's energies can be several meV off.", "The crystal's relaxation began in space group R-3m with 4 atoms in the primitive cell, and didn't keep that symmetry.", "The magnetic order is undecided, since the states that were compared may fill their orbitals differently. The values are for the one that ends lowest. Spins are parallel out to 2.99 Å, and opposed in all of the V–V pairs at 3.03 Å.", "This is the lowest state found from ten collinear starts. The list's distances and energies, per V, are from rougher runs with fewer k-points, on the structure relaxed from parallel spins. With the two compared states relaxed and with the full k-points, this state lies 34 meV per V below parallel spins. The list leaves out further states, from −10.0 up.", "This order ends lower than in the list, after a relaxation that strains the crystal by up to 1.8%.", "This order drops a symmetry axis through the V ions, whose partly filled d level can then take a filling of its orbitals that parallel spins may have missed. So its difference from parallel spins may not be a coupling of the spins, and the order is in doubt.", "The electrons with a U may settle in several states, and this is the lowest that a search found in this cell. The orbitals with a U have less symmetry than the starting structure, and the atoms were free to follow.", "The crystal comes out as a metal with its U, which suits insulators: a U favours moments, and an order of charges or orbitals that would open a gap can be missed."]}}